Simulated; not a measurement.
{"formula": "CrSBr", "space_group": "Pmmn", "property": "magnetic ground state among collinear orders", "method": {"name": "r²SCAN+rVV10", "program": "dft", "known_error": "On insulators without a U in our tests, it told rightly whether a magnet has a net moment or is an antiferromagnet in 124 of 135, missed measured ordered moments by 0.4 μB on average, and gave an order to 9 of 22 that really have none. Its competing phases and elements may have used one too. Put on one zero, their energies agreed within 0.13 meV per atom in nine of ten, but about one magnetic run in fifty ended in another state."}, "notes": ["The moments are spins alone, and a site's is that within a sphere whose radius is about 0.4 of its atom's shortest bond.", "Without a U, the gap in r²SCAN+rVV10 of a compound with moments on an open d shell can be several times too narrow."], "caution": "Some of these results are doubtful; see the notes after them.", "values": {"magnetic_order": "ferromagnetic", "kind_of_order_is_decided_in_this_method": false, "net_moment_μB_per_formula_unit": 3.0, "magnetisation_T": 0.52, "site_moments_μB": {"Cr": 2.78, "S": -0.11}, "list_of_orders": [{"order": "parallel spins", "energy_meV_per_magnetic_atom": 0}, {"order": "spins opposed in none of the Cr–Cr pairs at 3.53 Å, none at 3.58 Å, none at 4.74 Å and all at 6.64 Å", "energy_meV_per_magnetic_atom": 0.2}, {"order": "spins opposed in none of the Cr–Cr pairs at 3.53 Å, 1/4 at 3.58 Å, half at 4.74 Å and 3/4 at 6.64 Å", "energy_meV_per_magnetic_atom": 23}, {"order": "spins opposed in none of the Cr–Cr pairs at 3.53 Å, half at 3.58 Å, all at 4.74 Å and half at 6.64 Å", "energy_meV_per_magnetic_atom": 43}]}, "measured": ["Measured: ordered moment 3.09 μB (orthorhombic FeOCl-type, for Cr, 1.8 K, neutron powder diffraction).", "Measured: ordered moment 3.09 μB (for Cr, at 1.8 K, by neutron diffraction, on a powder).", "Measured: saturation moment per atom 0.9167 μB (orthorhombic layered van der Waals, single crystal, in a saturating field, magnetization)."], "structure": {"origin_choice": 2, "cell": {"a": 3.527, "b": 4.744, "c": 7.961}, "sites": [["Cr", "2a", 0.25, 0.25, 0.1268], ["S", "2b", 0.25, 0.75, 0.0757], ["Br", "2b", 0.25, 0.75, 0.6498]], "relaxed_in": "r²SCAN+rVV10", "starting_structure": "a calculated one from the Materials Project"}, "ground_state": {"method": "r²SCAN+rVV10", "program": "dft", "energy_above_hull_meV_per_atom": 0}, "notes_on_the_results": {"notes": ["By their coarse meshes of k-points, the list's energies can be several meV off.", "The magnetic order is undecided, since the lowest states are too close to rank with confidence. One of them has opposed spins and no net moment, and the values are for another. The pairs that S bridges at over 140° are Cr–S–Cr at 4.74 Å (161°).", "This is the lowest state found from nine collinear starts. The list's distances and energies, per Cr, are from rougher runs with fewer k-points, on the structure relaxed from parallel spins. With the full k-points, and relaxed only where that promised a gain, the best other state lies 0.2 meV per Cr higher. The gap depends on the order: in r²SCAN+rVV10 and on the same k-points, another state, with opposed spins and no net moment, has a gap that is 0.17 eV wider. The list leaves out further states, from +45 up."]}}